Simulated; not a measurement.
{"material": "amorphous Zr₀.₈Zn₀.₂O₁.₈ on GaN", "family": "amorphous insulators on GaN and silicon carbide", "design": {"channel": "GaN", "host": "Zr", "guest": "Zn", "share": 0.2, "nitrogen": 0}, "what": "one cell of amorphous Zr₀.₈Zn₀.₂O₁.₈", "formula": "Zn7Zr28O63", "method": "Quenched from the melt with the learned potential PET-MAD, which also gave the vibrations, and relaxed with its cell in r²SCAN (our DFT code). The gap with vibrations is from one snapshot, so its difference from the gap at rest is noisy. A gap is at Γ. It passes over one filled level for every 20 anions, and up to as many empty ones that are spread over fewer than ten atoms. The optical permittivity is from r²SCAN in VASP.", "check_against_measurements": {"summary": "Barriers for holes were compared with 18 photoemission values from three groups, mostly of simple oxides on GaN. A change of insulator within one group's values was 0.63 eV off, against 1.03 eV for predicting no change, but among the metal oxides alone it was hardly better than predicting no change. Barriers for electrons failed the same check (1.6 eV off, no better than no change), and oxynitrides, the interface's own dipole and the other properties are unchecked.", "properties": {"barrier for holes": {"bar": "missed, with an error in a change of 0.63 eV, where 0.5 was allowed and predicting no change gives 1.03", "least_change_taken_as_resolved": "0.65 eV"}}, "failed": {"barrier for electrons": "an error in a change of 1.63 eV, against a bar of 0.50 and 1.60 for predicting no change"}}, "known_limit": "Against 12 measured cases on GaN and SiC, ten of this method's conduction edges were within about 0.8 eV, as often high as low. MgO's was about 3 eV too low, and that of an oxide of Al and Ti 1.5 eV too high. So a change in the barrier for electrons between insulators was no better than predicting none.", "caveats": ["By our own rule, a cell is partly crystallised if its cations' strongest Bragg peak is over half a perfect crystal's. Glassy ones have 0.15 to 0.4 of it, and some lie between.", "The hybrid's gaps of these glasses can miss those of real films by about 2 eV either way. Silica's is 9.9 eV against a measured 8.9 (Afanas'ev and Stesmans, 2000), and MgO's barriers on GaN are 2.3 eV for holes and 0.1 for electrons, against a measured 1.2 and 2.8 (Supardan and colleagues, 2019)."], "quench_ps": 13.8, "partly_crystallised": false, "density_g_cm3": 5.356, "optical_permittivity_zz": 4.499, "gap_ev": {"r2scan": 3.941, "hse06": 5.031, "dielectric_dependent_pbe0": 5.532, "dielectric_dependent_pbe0_with_vibrations": 5.189}, "cations": {"Zn": {"anions_around": 4.286, "median_bond_angstrom": 2.027}, "Zr": {"anions_around": 6.571, "median_bond_angstrom": 2.137}}, "largest_force_left_ev_angstrom": 0.024, "structure_from_learned_potential": {"lattice_angstrom": [[10.896, 0.0, 0.0], [0.0, 10.896, 0.0], [0.0, 0.0, 10.896]], "sites_fractional": [["Zn", 0.9183, 0.4679, 0.7023], ["O", 0.7653, 0.7573, 0.2469], ["O", 0.1893, 0.9196, 0.1214], ["O", 0.6205, 0.2503, 0.5861], ["Zr", 0.4248, 0.8137, 0.5171], ["Zr", 0.1778, 0.6178, 0.7427], ["Zr", 0.1032, 0.7013, 0.4621], ["Zr", 0.6922, 0.9409, 0.7222], ["O", 0.2985, 0.5397, 0.856], ["O", 0.7079, 0.2446, 0.0383], ["O", 0.2397, 0.4754, 0.6408], ["Zr", 0.9311, 0.1187, 0.8165], ["O", 0.7494, 0.6322, 0.0129], ["O", 0.6695, 0.0048, 0.09], ["O", 0.2652, 0.8143, 0.7874], ["Zr", 0.4587, 0.1343, 0.6463], ["Zr", 0.0148, 0.1515, 0.4624], ["O", 0.4915, 0.139, 0.4499], ["Zn", 0.3998, 0.5902, 0.9908], ["Zr", 0.639, 0.6153, 0.748], ["O", 0.1117, 0.9912, 0.8646], ["O", 0.7331, 0.766, 0.6297], ["O", 0.0414, 0.7423, 0.8247], ["O", 0.7374, 0.1158, 0.7839], ["Zr", 0.5054, 0.6171, 0.2673], ["Zn", 0.0597, 0.3865, 0.9695], ["O", 0.3289, 0.765, 0.0036], ["O", 0.181, 0.5378, 0.3766], ["Zr", 0.9299, 0.6306, 0.9494], ["Zn", 0.9342, 0.7708, 0.2103], ["Zn", 0.5825, 0.4298, 0.5354], ["O", 0.9071, 0.7735, 0.4677], ["O", 0.4183, 0.9863, 0.9779], ["O", 0.2093, 0.1658, 0.1116], ["Zr", 0.7106, 0.8062, 0.0616], ["Zr", 0.8093, 0.1209, 0.152], ["O", 0.5021, 0.4908, 0.6892], ["Zr", 0.7353, 0.8269, 0.4199], ["O", 0.0263, 0.6027, 0.6056], ["O", 0.1496, 0.4293, 0.1227], ["Zr", 0.1528, 0.8277, 0.9603], ["O", 0.9066, 0.0931, 0.9998], ["O", 0.8438, 0.1512, 0.5186], ["O", 0.5035, 0.7588, 0.6794], ["O", 0.488, 0.2838, 0.1231], ["Zr", 0.3809, 0.8777, 0.1569], ["Zr", 0.9182, 0.7658, 0.6669], ["O", 0.6377, 0.9609, 0.5363], ["O", 0.5228, 0.6583, 0.8911], ["O", 0.4907, 0.4625, 0.3909], ["O", 0.3741, 0.512, 0.1454], ["O", 0.0491, 0.5085, 0.8346], ["Zr", 0.1944, 0.5978, 0.1952], ["O", 0.8826, 0.9341, 0.7425], ["Zr", 0.2461, 0.3876, 0.4722], ["Zr", 0.3696, 0.3876, 0.7633], ["O", 0.3173, 0.3034, 0.9398], ["O", 0.7017, 0.2313, 0.2843], ["O", 0.3423, 0.9845, 0.564], ["O", 0.9593, 0.1301, 0.2677], ["O", 0.907, 0.81, 0.0383], ["O", 0.5407, 0.7686, 0.1405], ["O", 0.6561, 0.8463, 0.8811], ["O", 0.1009, 0.6641, 0.0446], ["O", 0.509, 0.2474, 0.7988], ["Zr", 0.2212, 0.1408, 0.9259], ["O", 0.1625, 0.0551, 0.3869], ["Zr", 0.4509, 0.8312, 0.8524], ["Zn", 0.1045, 0.0544, 0.2049], ["O", 0.5127, 0.9899, 0.7542], ["Zr", 0.1863, 0.9742, 0.6799], ["O", 0.0892, 0.8396, 0.5942], ["Zr", 0.3466, 0.0839, 0.3624], ["O", 0.565, 0.726, 0.4144], ["O", 0.9037, 0.4556, 0.0324], ["O", 0.0554, 0.097, 0.6431], ["Zr", 0.5367, 0.1256, 0.0409], ["O", 0.88, 0.3001, 0.7621], ["O", 0.6308, 0.5008, 0.1888], ["Zr", 0.7224, 0.4363, 0.0418], ["O", 0.8353, 0.6304, 0.7846], ["O", 0.0797, 0.7319, 0.2824], ["O", 0.756, 0.9886, 0.3265], ["O", 0.6621, 0.4495, 0.8713], ["O", 0.3375, 0.7065, 0.2519], ["O", 0.076, 0.2349, 0.8831], ["O", 0.3895, 0.903, 0.3476], ["Zn", 0.5669, 0.3453, 0.2731], ["O", 0.2986, 0.1107, 0.7594], ["O", 0.3051, 0.2789, 0.3235], ["Zr", 0.6939, 0.3041, 0.7494], ["O", 0.4345, 0.0629, 0.1932], ["O", 0.3505, 0.2835, 0.5987], ["Zr", 0.6862, 0.1256, 0.4368], ["O", 0.2784, 0.7117, 0.534], ["O", 0.7309, 0.4716, 0.6361], ["Zr", 0.3035, 0.3237, 0.1372], ["O", 0.0841, 0.315, 0.479]]}, "structure_after_r2scan": {"lattice_angstrom": [[11.047, -0.039, 0.113], [-0.039, 10.68, 0.496], [0.113, 0.496, 10.587]], "sites_fractional": [["Zn", 0.9405, 0.4684, 0.7113], ["O", 0.769, 0.7627, 0.2501], ["O", 0.1904, 0.9554, 0.0834], ["O", 0.6273, 0.2562, 0.5875], ["Zr", 0.419, 0.7991, 0.5008], ["Zr", 0.1797, 0.6107, 0.7515], ["Zr", 0.1044, 0.7178, 0.4597], ["Zr", 0.7071, 0.9486, 0.7161], ["O", 0.2915, 0.5129, 0.8739], ["O", 0.6987, 0.2325, 0.9921], ["O", 0.2299, 0.4589, 0.6538], ["Zr", 0.9457, 0.1203, 0.7996], ["O", 0.7455, 0.6116, 0.0416], ["O", 0.6625, 0.9988, 0.0725], ["O", 0.2628, 0.8029, 0.8069], ["Zr", 0.4753, 0.1346, 0.6346], ["Zr", 0.0225, 0.1555, 0.4399], ["O", 0.5103, 0.174, 0.4157], ["Zn", 0.3858, 0.5864, 0.9974], ["Zr", 0.6405, 0.615, 0.7591], ["O", 0.1021, 0.9833, 0.8515], ["O", 0.7373, 0.773, 0.626], ["O", 0.0403, 0.7277, 0.83], ["O", 0.7537, 0.1144, 0.779], ["Zr", 0.5082, 0.6182, 0.2783], ["Zn", 0.0509, 0.3469, 0.9964], ["O", 0.285, 0.7403, 0.0526], ["O", 0.1707, 0.5532, 0.387], ["Zr", 0.9192, 0.6003, 0.9649], ["Zn", 0.9379, 0.7692, 0.2057], ["Zn", 0.5705, 0.4403, 0.5461], ["O", 0.9123, 0.7821, 0.4627], ["O", 0.4309, 0.9644, 0.9791], ["O", 0.1605, 0.2093, 0.0986], ["Zr", 0.7107, 0.8054, 0.0563], ["Zr", 0.8024, 0.1108, 0.1331], ["O", 0.4908, 0.4906, 0.7071], ["Zr", 0.7358, 0.8323, 0.4206], ["O", 0.0295, 0.6044, 0.6142], ["O", 0.1654, 0.4453, 0.124], ["Zr", 0.1255, 0.8178, 0.9663], ["O", 0.9193, 0.0986, 0.9893], ["O", 0.8548, 0.1716, 0.5044], ["O", 0.4985, 0.7665, 0.6683], ["O", 0.5073, 0.3068, 0.1093], ["Zr", 0.3789, 0.8823, 0.1556], ["Zr", 0.9207, 0.7657, 0.6682], ["O", 0.6493, 0.9864, 0.5321], ["O", 0.508, 0.659, 0.8966], ["O", 0.4458, 0.4747, 0.4237], ["O", 0.3772, 0.5172, 0.1687], ["O", 0.0482, 0.4948, 0.8598], ["Zr", 0.2014, 0.6086, 0.1999], ["O", 0.8925, 0.935, 0.7316], ["Zr", 0.2582, 0.4001, 0.4763], ["Zr", 0.3652, 0.3731, 0.7707], ["O", 0.3463, 0.258, 0.9481], ["O", 0.7279, 0.2495, 0.2387], ["O", 0.3578, 0.9885, 0.5515], ["O", 0.9536, 0.1129, 0.2616], ["O", 0.8976, 0.8155, 0.0241], ["O", 0.5321, 0.7658, 0.137], ["O", 0.663, 0.8212, 0.8673], ["O", 0.0589, 0.6575, 0.0777], ["O", 0.5206, 0.2297, 0.8082], ["Zr", 0.2152, 0.1153, 0.9369], ["O", 0.1744, 0.0519, 0.3743], ["Zr", 0.4506, 0.8334, 0.8418], ["Zn", 0.1003, 0.0536, 0.1984], ["O", 0.53, 0.9922, 0.7545], ["Zr", 0.1946, 0.9757, 0.6734], ["O", 0.0902, 0.8474, 0.5934], ["Zr", 0.3537, 0.0908, 0.3559], ["O", 0.5737, 0.7209, 0.4228], ["O", 0.8877, 0.4156, 0.0473], ["O", 0.0705, 0.1034, 0.6269], ["Zr", 0.5263, 0.1502, 0.0032], ["O", 0.8847, 0.3057, 0.7508], ["O", 0.6216, 0.4805, 0.2374], ["Zr", 0.7015, 0.41, 0.0779], ["O", 0.835, 0.6211, 0.7912], ["O", 0.0939, 0.7695, 0.274], ["O", 0.7457, 0.0019, 0.3133], ["O", 0.661, 0.4506, 0.8862], ["O", 0.3444, 0.718, 0.2983], ["O", 0.0977, 0.231, 0.857], ["O", 0.4335, 0.9241, 0.3341], ["Zn", 0.5126, 0.3366, 0.2997], ["O", 0.31, 0.0871, 0.7681], ["O", 0.3207, 0.2878, 0.3176], ["Zr", 0.7008, 0.3076, 0.7656], ["O", 0.3855, 0.0944, 0.163], ["O", 0.3592, 0.2789, 0.6013], ["Zr", 0.7037, 0.1505, 0.4175], ["O", 0.2684, 0.7072, 0.5605], ["O", 0.7123, 0.4833, 0.6406], ["Zr", 0.3049, 0.3252, 0.1269], ["O", 0.1056, 0.3131, 0.4452]]}, "run_times": ["r²SCAN and HSE06 on the channel's crystal in our DFT code (4 atoms): 11 s on 16 vCPUs (Intel Xeon).", "melt, quench and vibrations of the glass with PET-MAD, 6 runs (98 atoms): 1,277 to 1,939 s each on 4 vCPUs (AMD EPYC).", "r²SCAN relaxation of the glass in our DFT code, 6 runs (98 atoms): 162 to 649 s each on 16 vCPUs (Intel Xeon).", "levels of the glass in our DFT code, once with HSE06 and twice with dielectric-dependent PBE0, 6 runs (98 atoms): 333 to 477 s each on 16 vCPUs (Intel Xeon).", "melt and quench of the insulator on the channel with PET-MAD, 10 runs (289 atoms): 684 to 1,888 s each on 16 vCPUs (AMD EPYC, Intel Xeon).", "r²SCAN relaxation of the stack in our DFT code, 10 runs (379 atoms): 549 to 1,108 s each on 16 vCPUs (Intel Xeon)."]}